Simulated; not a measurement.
{"material": "amorphous Be₁O₀.₆₁N₀.₂₆ on 4H-SiC", "family": "amorphous insulators on GaN and silicon carbide", "design": {"channel": "4H-SiC", "host": "Be", "guest": null, "share": 0.5, "nitrogen": 0.3}, "what": "one cell of amorphous Be₁O₀.₆₁N₀.₂₆", "formula": "Be86N22O53", "method": "Quenched from the melt with the learned potential PET-MAD, which also gave the vibrations, and relaxed with its cell in r²SCAN (our DFT code). The gap with vibrations is from one snapshot, so its difference from the gap at rest is noisy. A gap is at Γ. It passes over one filled level for every 20 anions, and up to as many empty ones that are spread over fewer than ten atoms. The optical permittivity is from r²SCAN in VASP.", "check_against_measurements": {"summary": "Barriers for holes were compared with 18 photoemission values from three groups, mostly of simple oxides on GaN. A change of insulator within one group's values was 0.63 eV off, against 1.03 eV for predicting no change, but among the metal oxides alone it was hardly better than predicting no change. Barriers for electrons failed the same check (1.6 eV off, no better than no change), and oxynitrides, the interface's own dipole and the other properties are unchecked.", "properties": {"barrier for holes": {"bar": "missed, with an error in a change of 0.63 eV, where 0.5 was allowed and predicting no change gives 1.03", "least_change_taken_as_resolved": "0.65 eV"}}, "failed": {"barrier for electrons": "an error in a change of 1.63 eV, against a bar of 0.50 and 1.60 for predicting no change"}}, "known_limit": "Against 12 measured cases on GaN and SiC, ten of this method's conduction edges were within about 0.8 eV, as often high as low. MgO's was about 3 eV too low, and that of an oxide of Al and Ti 1.5 eV too high. So a change in the barrier for electrons between insulators was no better than predicting none.", "caveats": ["By our own rule, a cell is partly crystallised if its cations' strongest Bragg peak is over half a perfect crystal's. Glassy ones have 0.15 to 0.4 of it, and some lie between.", "The hybrid's gaps of these glasses can miss those of real films by about 2 eV either way. Silica's is 9.9 eV against a measured 8.9 (Afanas'ev and Stesmans, 2000), and MgO's barriers on GaN are 2.3 eV for holes and 0.1 for electrons, against a measured 1.2 and 2.8 (Supardan and colleagues, 2019)."], "quench_ps": 15.0, "partly_crystallised": false, "density_g_cm3": 2.366, "optical_permittivity_zz": 3.13, "gap_ev": {"r2scan": 4.668, "hse06": 5.617, "dielectric_dependent_pbe0": 6.963, "dielectric_dependent_pbe0_with_vibrations": 6.695}, "cations": {"Be": {"anions_around": 3.442, "median_bond_angstrom": 1.635}}, "largest_force_left_ev_angstrom": 0.019, "structure_from_learned_potential": {"lattice_angstrom": [[11.088, 0.0, 0.0], [0.0, 11.088, 0.0], [0.0, 0.0, 11.088]], "sites_fractional": [["N", 0.161, 0.9742, 0.3468], ["Be", 0.502, 0.4536, 0.7372], ["Be", 0.113, 0.6834, 0.8468], ["O", 0.5958, 0.0953, 0.7116], ["O", 0.3545, 0.6204, 0.4679], ["Be", 0.3416, 0.3017, 0.7126], ["Be", 0.7956, 0.2559, 0.977], ["O", 0.2913, 0.7312, 0.1175], ["O", 0.1822, 0.5656, 0.6338], ["Be", 0.654, 0.5158, 0.3871], ["O", 0.5, 0.7051, 0.182], ["Be", 0.836, 0.1053, 0.4425], ["Be", 0.5818, 0.9889, 0.0695], ["Be", 0.3901, 0.797, 0.2168], ["Be", 0.8452, 0.4595, 0.6146], ["Be", 0.5497, 0.9784, 0.648], ["Be", 0.033, 0.443, 0.1718], ["Be", 0.7595, 0.193, 0.6079], ["O", 0.8351, 0.3138, 0.3426], ["Be", 0.6169, 0.083, 0.8481], ["Be", 0.8738, 0.9151, 0.5892], ["O", 0.9731, 0.5195, 0.5636], ["Be", 0.8773, 0.0401, 0.2697], ["Be", 0.057, 0.9183, 0.9679], ["Be", 0.878, 0.5671, 0.0654], ["Be", 0.2422, 0.3487, 0.3594], ["O", 0.2587, 0.3403, 0.0558], ["O", 0.9578, 0.115, 0.3717], ["Be", 0.2867, 0.8676, 0.0591], ["O", 0.7014, 0.8044, 0.2994], ["Be", 0.6962, 0.9203, 0.4043], ["N", 0.3126, 0.4465, 0.2809], ["N", 0.4794, 0.0883, 0.3528], ["Be", 0.0982, 0.897, 0.2353], ["Be", 0.2264, 0.666, 0.5339], ["Be", 0.5364, 0.3505, 0.5167], ["N", 0.7542, 0.4979, 0.4924], ["O", 0.3497, 0.018, 0.5264], ["Be", 0.8075, 0.3747, 0.2119], ["Be", 0.5197, 0.812, 0.0844], ["N", 0.3613, 0.4253, 0.7964], ["Be", 0.8083, 0.7617, 0.3887], ["O", 0.263, 0.2057, 0.3862], ["Be", 0.2893, 0.5622, 0.739], ["Be", 0.5616, 0.2172, 0.6469], ["Be", 0.4321, 0.9722, 0.2677], ["O", 0.5107, 0.3315, 0.982], ["Be", 0.7314, 0.3762, 0.728], ["N", 0.872, 0.1074, 0.138], ["O", 0.5385, 0.4893, 0.6036], ["N", 0.7679, 0.5171, 0.7358], ["Be", 0.2689, 0.4607, 0.1359], ["O", 0.0134, 0.1564, 0.7366], ["Be", 0.4109, 0.6593, 0.0599], ["O", 0.919, 0.8955, 0.9869], ["O", 0.5585, 0.6625, 0.4207], ["O", 0.3949, 0.6625, 0.7307], ["Be", 0.446, 0.8767, 0.8625], ["O", 0.1383, 0.5333, 0.1368], ["O", 0.3559, 0.1476, 0.9662], ["O", 0.3758, 0.5271, 0.0217], ["Be", 0.6751, 0.6065, 0.8061], ["O", 0.694, 0.1862, 0.9037], ["N", 0.0405, 0.2993, 0.1927], ["O", 0.7904, 0.8415, 0.4971], ["O", 0.0115, 0.9468, 0.5593], ["N", 0.7584, 0.7152, 0.8826], ["Be", 0.2794, 0.4845, 0.9134], ["O", 0.5264, 0.4346, 0.3975], ["Be", 0.1699, 0.6663, 0.1533], ["Be", 0.6411, 0.7689, 0.9503], ["Be", 0.953, 0.2451, 0.3005], ["Be", 0.1361, 0.8985, 0.5997], ["Be", 0.8633, 0.5882, 0.8325], ["Be", 0.9789, 0.0891, 0.6167], ["O", 0.4974, 0.2948, 0.2041], ["O", 0.5389, 0.9987, 0.9294], ["O", 0.1565, 0.3734, 0.4697], ["Be", 0.4042, 0.0185, 0.9888], ["O", 0.8634, 0.856, 0.7171], ["O", 0.202, 0.9761, 0.701], ["Be", 0.6131, 0.0998, 0.4343], ["Be", 0.8816, 0.5655, 0.4632], ["O", 0.9912, 0.6537, 0.7748], ["Be", 0.2443, 0.1492, 0.8821], ["N", 0.7343, 0.31, 0.1046], ["O", 0.6138, 0.0996, 0.1452], ["O", 0.5545, 0.5398, 0.8519], ["Be", 0.157, 0.1237, 0.6867], ["N", 0.4268, 0.9302, 0.126], ["N", 0.5925, 0.9433, 0.5103], ["Be", 0.051, 0.6698, 0.3495], ["Be", 0.1691, 0.2628, 0.1355], ["Be", 0.3794, 0.1446, 0.4606], ["Be", 0.9684, 0.3968, 0.8974], ["Be", 0.2753, 0.552, 0.3705], ["Be", 0.6745, 0.5649, 0.6133], ["O", 0.8964, 0.4872, 0.1818], ["O", 0.9348, 0.9086, 0.2287], ["Be", 0.463, 0.4556, 0.9268], ["O", 0.0953, 0.8279, 0.8535], ["Be", 0.8262, 0.5991, 0.2429], ["O", 0.4279, 0.2633, 0.5868], ["O", 0.6893, 0.5657, 0.2622], ["O", 0.0877, 0.7458, 0.2357], ["Be", 0.6043, 0.6799, 0.2844], ["Be", 0.1101, 0.4977, 0.5168], ["Be", 0.3387, 0.9565, 0.6519], ["Be", 0.1678, 0.0522, 0.0639], ["N", 0.8346, 0.31, 0.6448], ["Be", 0.1648, 0.2396, 0.4849], ["O", 0.7472, 0.0443, 0.3568], ["Be", 0.7391, 0.7946, 0.1654], ["Be", 0.7627, 0.341, 0.4697], ["N", 0.6385, 0.7197, 0.667], ["Be", 0.6581, 0.8174, 0.56], ["O", 0.2113, 0.8067, 0.5327], ["O", 0.1472, 0.5976, 0.4135], ["Be", 0.5271, 0.1617, 0.2375], ["Be", 0.9556, 0.2229, 0.0904], ["Be", 0.1949, 0.9426, 0.8414], ["Be", 0.5918, 0.3216, 0.1035], ["Be", 0.902, 0.9739, 0.0997], ["O", 0.2114, 0.1338, 0.1634], ["Be", 0.4658, 0.6517, 0.8498], ["Be", 0.0647, 0.0336, 0.4395], ["O", 0.0252, 0.4094, 0.7676], ["Be", 0.8447, 0.7735, 0.9905], ["N", 0.9405, 0.2612, 0.9477], ["N", 0.4941, 0.7513, 0.9493], ["N", 0.9069, 0.6655, 0.3568], ["Be", 0.4835, 0.5511, 0.4864], ["Be", 0.7376, 0.1648, 0.1394], ["O", 0.1476, 0.9157, 0.0939], ["O", 0.5955, 0.3296, 0.7518], ["Be", 0.4603, 0.9611, 0.4482], ["Be", 0.7517, 0.7766, 0.7486], ["O", 0.1042, 0.1381, 0.5472], ["Be", 0.9425, 0.7623, 0.2199], ["Be", 0.2607, 0.8956, 0.4225], ["N", 0.4521, 0.8949, 0.7152], ["Be", 0.9698, 0.7951, 0.7788], ["N", 0.847, 0.7035, 0.1208], ["O", 0.207, 0.5915, 0.8666], ["Be", 0.4899, 0.7581, 0.6868], ["O", 0.3144, 0.9149, 0.9218], ["Be", 0.0454, 0.5347, 0.6971], ["Be", 0.0147, 0.1548, 0.8788], ["Be", 0.4353, 0.7289, 0.4179], ["N", 0.3906, 0.8517, 0.3557], ["Be", 0.2148, 0.0979, 0.2956], ["O", 0.8402, 0.0768, 0.5795], ["O", 0.2532, 0.2009, 0.7519], ["O", 0.6602, 0.8581, 0.0689], ["Be", 0.9609, 0.2943, 0.7167], ["Be", 0.4477, 0.3941, 0.2878], ["O", 0.9103, 0.516, 0.9456], ["Be", 0.3785, 0.2705, 0.0229], ["N", 0.1237, 0.0637, 0.9245], ["N", 0.6487, 0.2331, 0.5129], ["Be", 0.598, 0.2828, 0.8827]]}, "structure_after_r2scan": {"lattice_angstrom": [[11.017, -0.141, -0.064], [-0.141, 11.003, -0.139], [-0.064, -0.139, 11.183]], "sites_fractional": [["N", 0.1624, 0.974, 0.3492], ["Be", 0.501, 0.4547, 0.7334], ["Be", 0.1144, 0.6855, 0.8463], ["O", 0.5945, 0.0966, 0.7117], ["O", 0.3532, 0.6177, 0.4678], ["Be", 0.3421, 0.2992, 0.715], ["Be", 0.7973, 0.2599, 0.9801], ["O", 0.2904, 0.7305, 0.1136], ["O", 0.1813, 0.5673, 0.6316], ["Be", 0.6491, 0.5176, 0.3857], ["O", 0.5004, 0.7027, 0.1765], ["Be", 0.8401, 0.0992, 0.4459], ["Be", 0.5851, 0.99, 0.0707], ["Be", 0.3906, 0.7923, 0.2143], ["Be", 0.8429, 0.4586, 0.6136], ["Be", 0.5475, 0.9782, 0.6467], ["Be", 0.0342, 0.4433, 0.172], ["Be", 0.7613, 0.1945, 0.6061], ["O", 0.8345, 0.3176, 0.3408], ["Be", 0.6176, 0.0841, 0.8473], ["Be", 0.8752, 0.9134, 0.5899], ["O", 0.9702, 0.5201, 0.5634], ["Be", 0.8767, 0.0419, 0.2712], ["Be", 0.0587, 0.9221, 0.9693], ["Be", 0.8793, 0.5671, 0.065], ["Be", 0.2299, 0.3468, 0.3537], ["O", 0.2581, 0.3349, 0.057], ["O", 0.9598, 0.1174, 0.3758], ["Be", 0.2891, 0.8672, 0.0581], ["O", 0.6997, 0.8004, 0.2988], ["Be", 0.695, 0.9182, 0.4047], ["N", 0.306, 0.4443, 0.2774], ["N", 0.4779, 0.0892, 0.3528], ["Be", 0.1027, 0.8978, 0.2348], ["Be", 0.227, 0.6663, 0.5337], ["Be", 0.5352, 0.3472, 0.5149], ["N", 0.7501, 0.4974, 0.4917], ["O", 0.3488, 0.013, 0.5251], ["Be", 0.8057, 0.3801, 0.2143], ["Be", 0.521, 0.8119, 0.0833], ["N", 0.3599, 0.4271, 0.7921], ["Be", 0.8062, 0.7602, 0.3884], ["O", 0.263, 0.208, 0.3914], ["Be", 0.2889, 0.5627, 0.7348], ["Be", 0.5617, 0.2165, 0.6458], ["Be", 0.4307, 0.9698, 0.268], ["O", 0.5143, 0.3363, 0.9779], ["Be", 0.7318, 0.3763, 0.7286], ["N", 0.8724, 0.1107, 0.1428], ["O", 0.5351, 0.4862, 0.5996], ["N", 0.7666, 0.5195, 0.7336], ["Be", 0.2658, 0.4597, 0.1316], ["O", 0.0154, 0.1568, 0.7421], ["Be", 0.4091, 0.6584, 0.0543], ["O", 0.9203, 0.898, 0.9899], ["O", 0.5568, 0.6531, 0.4122], ["O", 0.3969, 0.6603, 0.7275], ["Be", 0.4449, 0.8768, 0.8606], ["O", 0.1377, 0.533, 0.1296], ["O", 0.3617, 0.1463, 0.9803], ["O", 0.3736, 0.5251, 0.0169], ["Be", 0.6776, 0.603, 0.8116], ["O", 0.695, 0.1921, 0.9014], ["N", 0.0454, 0.3016, 0.2017], ["O", 0.7888, 0.8423, 0.496], ["O", 0.0119, 0.947, 0.557], ["N", 0.7577, 0.7188, 0.8814], ["Be", 0.2786, 0.4873, 0.9065], ["O", 0.521, 0.4241, 0.3935], ["Be", 0.1677, 0.6673, 0.1491], ["Be", 0.6408, 0.7724, 0.949], ["Be", 0.9528, 0.2471, 0.3034], ["Be", 0.1342, 0.8972, 0.6002], ["Be", 0.867, 0.5873, 0.8293], ["Be", 0.9813, 0.0917, 0.6191], ["O", 0.4802, 0.2883, 0.1869], ["O", 0.5431, 0.999, 0.9305], ["O", 0.1505, 0.3744, 0.4675], ["Be", 0.4088, 0.0177, 0.9914], ["O", 0.8668, 0.8551, 0.7156], ["O", 0.2013, 0.975, 0.7035], ["Be", 0.6136, 0.1006, 0.4321], ["Be", 0.879, 0.566, 0.4624], ["O", 0.9917, 0.6536, 0.7734], ["Be", 0.2513, 0.1534, 0.8935], ["N", 0.7334, 0.3125, 0.1064], ["O", 0.6154, 0.1013, 0.1497], ["O", 0.5546, 0.541, 0.8498], ["Be", 0.1597, 0.1224, 0.6945], ["N", 0.4299, 0.9292, 0.1265], ["N", 0.5915, 0.9428, 0.5092], ["Be", 0.0504, 0.6718, 0.3483], ["Be", 0.1715, 0.2625, 0.1409], ["Be", 0.3795, 0.1461, 0.4665], ["Be", 0.9732, 0.4004, 0.9001], ["Be", 0.2701, 0.5492, 0.3695], ["Be", 0.6728, 0.5665, 0.6132], ["O", 0.8993, 0.4889, 0.1799], ["O", 0.9328, 0.9104, 0.2285], ["Be", 0.4607, 0.4539, 0.9222], ["O", 0.095, 0.8294, 0.8565], ["Be", 0.8252, 0.599, 0.2407], ["O", 0.4263, 0.2561, 0.5848], ["O", 0.6884, 0.5578, 0.2591], ["O", 0.0865, 0.7455, 0.234], ["Be", 0.6033, 0.6735, 0.2776], ["Be", 0.1051, 0.4988, 0.5142], ["Be", 0.3365, 0.9523, 0.6507], ["Be", 0.1762, 0.0532, 0.0667], ["N", 0.8366, 0.3107, 0.6506], ["Be", 0.1676, 0.2427, 0.4904], ["O", 0.7473, 0.042, 0.3579], ["Be", 0.74, 0.7962, 0.1665], ["Be", 0.7566, 0.3419, 0.4602], ["N", 0.6375, 0.722, 0.6618], ["Be", 0.6573, 0.8197, 0.5592], ["O", 0.2118, 0.807, 0.5336], ["O", 0.1435, 0.5973, 0.4116], ["Be", 0.5211, 0.1591, 0.2343], ["Be", 0.9586, 0.2257, 0.0954], ["Be", 0.1965, 0.9445, 0.8431], ["Be", 0.5911, 0.3219, 0.098], ["Be", 0.9031, 0.9768, 0.1023], ["O", 0.2139, 0.1351, 0.1707], ["Be", 0.4667, 0.6515, 0.8462], ["Be", 0.0666, 0.0339, 0.4416], ["O", 0.0292, 0.4117, 0.771], ["Be", 0.8445, 0.775, 0.9919], ["N", 0.9453, 0.2652, 0.9539], ["N", 0.4925, 0.7522, 0.9475], ["N", 0.9057, 0.6663, 0.3571], ["Be", 0.4791, 0.5443, 0.4827], ["Be", 0.7392, 0.169, 0.1425], ["O", 0.1513, 0.916, 0.0949], ["O", 0.5934, 0.3303, 0.7493], ["Be", 0.4597, 0.9593, 0.4469], ["Be", 0.7513, 0.7769, 0.7468], ["O", 0.1093, 0.1407, 0.5549], ["Be", 0.9416, 0.7649, 0.219], ["Be", 0.2628, 0.8981, 0.4256], ["N", 0.4502, 0.8944, 0.7145], ["Be", 0.9702, 0.7952, 0.7802], ["N", 0.8443, 0.7027, 0.12], ["O", 0.2085, 0.5948, 0.8629], ["Be", 0.4906, 0.7577, 0.6851], ["O", 0.3158, 0.9152, 0.9227], ["Be", 0.046, 0.5346, 0.6962], ["Be", 0.0185, 0.1576, 0.8837], ["Be", 0.4358, 0.7241, 0.4131], ["N", 0.39, 0.8469, 0.353], ["Be", 0.2162, 0.0992, 0.3006], ["O", 0.8417, 0.0769, 0.5805], ["O", 0.2601, 0.1976, 0.7624], ["O", 0.6627, 0.8602, 0.071], ["Be", 0.9622, 0.2946, 0.7214], ["Be", 0.438, 0.387, 0.2835], ["O", 0.9103, 0.5194, 0.9439], ["Be", 0.3865, 0.2695, 0.0479], ["N", 0.1266, 0.066, 0.9294], ["N", 0.6492, 0.2331, 0.5122], ["Be", 0.598, 0.2858, 0.8791]]}, "run_times": ["r²SCAN and HSE06 on the channel's crystal in our DFT code (8 atoms): 8 s on 16 vCPUs (Intel Xeon).", "melt, quench and vibrations of the glass with PET-MAD, 6 runs (161 atoms): 1,662 to 3,516 s each on 4 vCPUs (AMD EPYC, Intel Xeon).", "r²SCAN relaxation of the glass in our DFT code, 6 runs (161 atoms): 75 to 212 s each on 16 vCPUs (AMD EPYC).", "levels of the glass in our DFT code, once with HSE06 and twice with dielectric-dependent PBE0, 6 runs (161 atoms): 147 to 275 s each on 16 vCPUs (AMD EPYC).", "melt and quench of the insulator on the channel with PET-MAD, 10 runs (330 atoms): 1,388 to 2,759 s each on 16 vCPUs (AMD EPYC).", "r²SCAN relaxation of the stack in our DFT code, 10 runs (426 atoms): 173 to 332 s each on 16 vCPUs (Intel Xeon)."]}